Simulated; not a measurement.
{"formula": "Ca6SnO8", "space_group": "Fm-3m", "property": "phonon spectrum", "method": {"name": "harmonic phonons by finite displacements in r²SCAN", "program": "The DFT code for the forces and phonopy 4.13 for the interpolation, with our own scripts for the force constants and sums", "known_error": "In our tests of r²SCAN on insulators without moments, the highest optical frequency at Γ, without any longitudinal shift, was typically 1.3% from the measured one (91 crystals) and the entropy at 298 K 1.2% (62), with nine in ten within about 6 and 4%, but one soft polar mode was 30% too low."}, "notes": ["The force constants are from frozen waves at 6 distinct wavevectors, on a superlattice that is at least 19 Å across.", "The LO–TO splitting is from Born charges and ε∞ found by perturbation theory with r²SCAN.", "The optical frequencies at Γ are without the shift of the longitudinal modes.", "The sums over the modes are given whether or not the crystal survives to each temperature, and leave out anharmonicity and thermal expansion.", "An instability between the calculated wavevectors could be missed, as could a weak one to a uniform strain.", "The Debye temperature is that of a Debye spectrum with the same mean frequency, and can lie far from the usual one, which rests on the sound waves.", "The dispersion's lines are in the reciprocal axes of the conventional cell, and run from Γ up to the wave that doubles the primitive cell. A point with * is interpolated, which is least sure for the lowest branches, and can make a real mode imaginary. At ζ = 0 the longitudinal modes have their shift for that direction.", "The values leave out spin–orbit coupling.", "The remaining notes are on the crystal's structure and ground state.", "The gap in r²SCAN is typically 20 to 30% too narrow, by our tests."], "values": {"has_imaginary_modes": false, "highest_frequency_cm-1": 583, "optical_frequencies_at_gamma_cm-1": [128, 128, 128, 164, 164, 164, 196, 196, 200, 200, 200, 281, 281, 281, 305, 305, 305, 307, 307, 307, 328, 328, 328, 332, 332, 332, 342, 342, 342, 387, 387, 391, 396, 396, 396, 466, 466, 466, 493, 493, 493, 544], "highest_longitudinal_frequency_at_gamma_cm-1": 583, "frequencies_at_zone_boundary_cm-1": {"L": [97, 97, 128, 145, 145, 154, 154, 165, 201, 208, 222, 222, 239, 239, 244, 244, 259, 290, 290, 299, 302, 302, 324, 324, 324, 332, 339, 340, 340, 345, 348, 348, 374, 399, 399, 439, 439, 455, 455, 460, 460, 473, 512, 555, 565], "X": [118, 118, 125, 125, 137, 168, 187, 187, 193, 210, 210, 224, 231, 233, 261, 265, 265, 274, 274, 294, 294, 306, 307, 321, 330, 330, 338, 338, 341, 344, 344, 374, 380, 396, 396, 402, 459, 459, 461, 486, 487, 487, 505, 507, 548]}, "dispersion_cm-1": {"(ζ, 0, 0)": {"ζ = 0": [0, 0, 0, 128, 128, 128, 165, 165, 166, 196, 196, 200, 200, 200, 281, 281, 284, 305, 305, 307, 307, 307, 323, 328, 328, 332, 332, 332, 342, 342, 342, 385, 387, 387, 391, 396, 396, 455, 466, 466, 493, 493, 493, 544, 583], "ζ = 1/2": [71, 71, 119, 134, 139, 139, 165, 165, 188, 195, 212, 212, 212, 216, 268, 268, 277, 294, 294, 305, 305, 307, 318, 329, 329, 331, 331, 341, 348, 348, 351, 358, 387, 389, 389, 392, 427, 462, 462, 462, 492, 493, 493, 543, 565], "ζ = 1": [118, 118, 125, 125, 137, 168, 187, 187, 193, 210, 210, 224, 231, 233, 261, 265, 265, 274, 274, 294, 294, 306, 307, 321, 330, 330, 338, 338, 341, 344, 344, 374, 380, 396, 396, 402, 459, 459, 461, 486, 487, 487, 505, 507, 548]}, "(ζ, ζ, 0)": {"ζ = 0": [0, 0, 0, 128, 128, 128, 165, 165, 166, 196, 196, 200, 200, 200, 281, 281, 284, 305, 305, 307, 307, 307, 323, 328, 328, 332, 332, 332, 342, 342, 342, 385, 387, 387, 391, 396, 396, 455, 466, 466, 493, 493, 493, 544, 583], "ζ = 1/2": [96, 104, 134, 137, 140, 162, 164, 164, 191, 203, 204, 207, 235, 245, 247, 251, 284, 285, 292, 299, 303, 303, 312, 327, 329, 331, 337, 338, 343, 343, 345, 353, 388, 394, 398, 417, 441, 456, 456, 462, 466, 488, 513, 545, 562], "ζ = 1": [118, 118, 125, 125, 137, 168, 187, 187, 193, 210, 210, 224, 231, 233, 261, 265, 265, 274, 274, 294, 294, 306, 307, 321, 330, 330, 338, 338, 341, 344, 344, 374, 380, 396, 396, 402, 459, 459, 461, 486, 487, 487, 505, 507, 548]}, "(ζ, ζ, ζ)": {"ζ = 0": [0, 0, 0, 128, 128, 128, 165, 165, 166, 196, 196, 200, 200, 200, 281, 281, 284, 305, 305, 307, 307, 307, 323, 328, 328, 332, 332, 332, 342, 342, 342, 385, 387, 387, 391, 396, 396, 455, 466, 466, 493, 493, 493, 544, 583], "ζ = 1/4*": [63, 63, 107, 128, 139, 139, 163, 163, 181, 200, 202, 202, 216, 216, 267, 267, 286, 297, 297, 303, 308, 308, 315, 326, 326, 336, 336, 336, 344, 348, 348, 365, 378, 393, 393, 407, 407, 461, 461, 462, 484, 484, 506, 545, 578], "ζ = 1/2": [97, 97, 128, 145, 145, 154, 154, 165, 201, 208, 222, 222, 239, 239, 244, 244, 259, 290, 290, 299, 302, 302, 324, 324, 324, 332, 339, 340, 340, 345, 348, 348, 374, 399, 399, 439, 439, 455, 455, 460, 460, 473, 512, 555, 565]}}, "density_of_states": {"bin_width_cm-1": 40, "percent_of_modes": [0, 1, 3, 9, 6, 10, 8, 14, 19, 7, 4, 10, 5, 3, 1]}, "mean_frequency_cm-1": 311, "mean_frequency_by_element_cm-1": {"Ca": 234, "Sn": 208, "O": 381}, "debye_temperature_of_the_mean_frequency_K": 596, "widest_gap_cm-1": 0, "zero_point_energy_meV_per_atom": 57.8, "vibrational_free_energy_meV_per_atom": {"50 K": 58, "100 K": 57, "200 K": 49, "298 K": 32, "600 K": -56, "1000 K": -229}, "vibrational_entropy_J_per_K_mol_atoms": {"50 K": 0.7, "100 K": 3.7, "200 K": 12.1, "298 K": 19.5, "600 K": 35.2, "1000 K": 47.5}, "isochoric_heat_capacity_J_per_K_mol_atoms": {"50 K": 1.9, "100 K": 7.7, "200 K": 16.6, "298 K": 20.4, "600 K": 23.7, "1000 K": 24.5}, "isochoric_specific_heat_at_298_K_J_per_g_K": 0.629, "mean_on_site_force_constant_N_per_m": {"Ca": 146, "Sn": 409, "O": 146}, "rms_displacement_along_one_axis_at_298_K_Å": {"Ca": 0.075, "Sn": 0.058, "O": 0.076}, "rms_displacement_along_one_axis_at_0_K_Å": {"Ca": 0.046, "Sn": 0.03, "O": 0.055}}, "structure": {"cell": {"a": 9.521}, "sites": [["Ca", "24d", 0, 0.25, 0.25], ["Sn", "4a", 0, 0, 0], ["O", "8c", 0.25, 0.25, 0.25], ["O", "24e", 0.2208, 0, 0]], "relaxed_in": "r²SCAN", "starting_structure": "a calculated one, made by putting other elements into a structure from the Materials Project or the Crystallography Open Database and relaxing it with the learned potential PET-OMat"}, "ground_state": {"method": "r²SCAN", "program": "dft", "energy_above_hull_meV_per_atom": 14, "magnetic_order": "none"}, "notes_on_the_results": {"notes": ["The zone's boundary is listed only where a wave doubles the cell. The softest mode there has 44% of its kinetic energy on Ca, 37% on Sn and 19% on O, and moves the atoms mostly across the wavevector.", "The spectrum has no gap wider than 6 cm⁻¹."]}, "run_times": {"this_property": ["r²SCAN single point, 7 runs (15 atoms, 4×4×4 k-mesh): 11 to 23 s each on 4 vCPUs (AMD EPYC), summing to 2.3 min.", "r²SCAN single point, 27 runs: from 13 s (30 atoms, 32 k-points) to 32 s (60 atoms, 16 k-points) on 16 vCPUs (AMD EPYC), summing to 11 min.", "r²SCAN DFPT permittivity and Born charges with their ground state (15 atoms, 4×4×4 k-mesh, further k-points of its own for the field's response): 12 s on 16 vCPUs (AMD EPYC).", "phonopy, phonon spectrum and thermal properties from given force constants (15 atoms): 4 s on 4 vCPUs (AMD EPYC).", "phonopy, phonon density of states from given force constants (15 atoms): 3 s on 4 vCPUs (AMD EPYC).", "phonopy, phonon dispersion from given force constants (15 atoms): 2 s on 4 vCPUs (AMD EPYC).", "Together these used 3.0 vCPU-hours."]}}